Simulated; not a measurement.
{"material": "P4/mcc TaTe₄(110) on P6/mmm YB₂(11-20)", "family": "joints between two conductors", "design": {"substrate": "YB2", "film": "TaTe4", "fit": 1}, "method": "One abrupt interface between two stoichiometric slabs in vacuum, at 0 K, with the film strained to the substrate. Indices are on the axes of each space group's standard setting. Each crystal was relaxed beforehand in r²SCAN+rVV10 in VASP. The learned potential PET-MAD ranked its faces and endings, and with D3 chose the arrangement, and but for magnetic metals and some other magnets set the film's thinning and inner displacements and each slab's far face, which DFT holds as they are. r²SCAN+rVV10 in our DFT code (PAW, 480 eV, dipole correction) relaxed up to 6 Å on each side of the interface, and the same atoms of each slab alone, for up to three pairs of endings. The values are those of the pair with the highest work of separation less the cost of its two cuts, which is the potential's less what the bare slabs gain in DFT.", "check_against_measurements": {"summary": "The works were compared with published values for 30 pairs. The 6 pairs of solid elements, whose values rest on estimated surface energies, were 0.27 J/m² off (root mean square), but the 24 of a metal on a carbide, nitride or boride, mostly measured as liquid drops and then raised by 28% (the median by which the solid metals' calculated surface energies exceed their liquids' measured surface tensions), were 1.3 J/m² too high on average, and their differences hardly beat predicting none (1.15 against 1.26 J/m²). The work functions of 41 faces, nearly all of elements, were 0.31 eV off, and 0.11 eV too low on average. Works between other compounds, and the distance, are unchecked. About a fifth of the library was added after this comparison: most of its magnets, ordered alloys and semimetals, every crystal of over 24 atoms, and those with Pr, Nd or a noble gas.", "properties": {"work of separation": {"bar": "missed, with an error in a change of 1.18 J/m², against a bar of 0.45 and 1.44 for predicting no change", "least_change_taken_as_resolved": "1.45 J/m²"}, "contact potential": {"bar": "missed, with an error in a change of 0.41 eV, against a bar of 0.30 and 0.82 for predicting no change", "least_change_taken_as_resolved": "0.45 eV"}}}, "warnings": ["Nothing tests how far the two crystals would react in time, or whether this interface could be grown. Other faces, endings or oxygen contents can give very different values."], "caution": "Some of these results are doubtful; see the notes after them.", "substrate": {"formula": "YB2", "space_group": "P6/mmm", "lattice_lengths_A": [3.296, 3.296, 3.86], "face": "(11-20)", "cells_in_the_ending": 1, "outer_planes_before_relaxing": "YB₂, YB₂ at 1.6 Å", "on_the_relaxed_bare_face": "each element's outermost atom lies at a depth of 0.0 Å for Y and 0.4 Å for B", "bare_work_function_eV": 3.05}, "film": {"formula": "TaTe4", "space_group": "P4/mcc", "lattice_lengths_A": [6.552, 6.552, 6.866], "face": "(110)", "cells_in_the_ending": 1, "outer_planes_before_relaxing": "Te₂, Te₂ at 1.3 Å, Ta₂ at 2.2 Å", "on_the_relaxed_bare_face": "each element's outermost atom lies at a depth of 0.0 Å for Te and 2.2 Å for Ta", "note": "The lattice lengths are the unstrained crystal's, and the bare levels the strained film's.", "bare_work_function_eV": 3.9}, "fit": "1 cell of TaTe₄(110) on 3 of YB₂(11-20), with [001] along [1-101], in 66.1 Å² and 93 atoms; the film is strained by +4.7% and −0.7% in the plane and −1.5% along its normal", "values": {"work_of_separation_J_per_m2": 1.4, "shortest_distance_across_A": 2.28, "contact_potential_eV": 0.85}, "standard_errors": {}, "definitions": {"work_of_separation_J_per_m2": "The energy to part the interface into two relaxed slabs, with the film still strained.", "shortest_distance_across_A": "The shortest distance between an atom of the substrate and one of the film.", "contact_potential_eV": "The film's work function less the substrate's, on the bare faces that join."}, "search": ["the learned potential PET-MAD, with D3's dispersion, relaxed 32 placings, and has a work of separation of 1.54 J/m² for this one", "YB₂ ends, before relaxing and in one cell of its face, in YB₂, YB₂ at 1.6 Å", "TaTe₄ ends, before relaxing and in one cell of its face, in Te₂, Te₂ at 1.3 Å, Ta₂ at 2.2 Å"], "other_endings": [], "bonding": "shortest distance across 2.28 Å (Te–B, the film's atom first); contacts within 1.17 times their covalent radii and 0.7 Å of both atoms' shortest: Te–B 6.1 per nm² at 2.28–2.39 Å, Te–Y 6.1 per nm² at 3.14–3.55 Å", "structure": {"cell_A": [[3.86, 5.708, 0.0], [-7.72, 5.708, 0.0], [0.0, 0.0, 38.4]], "symbols": "Y B B Y B B Y B B Y B B Y B B Y B B Y B B Y B B Y B B Y B B Y B B Y B B Y B B Y B B Y B B Y B B Y B B Y B B Y B B Y B B Y B B Te Te Te Te Ta Ta Te Te Te Te Te Te Te Te Ta Ta Te Te Te Te Te Te Te Te Ta Ta Te Te Te Te", "substrate_atoms": 63, "positions_from_the_learned_potential_A": [[-7.71, 5.71, 6.57], [-1.93, 9.4, 7.0], [-1.93, 7.73, 7.0], [-3.86, 8.56, 8.44], [-1.93, 6.62, 8.36], [-5.79, 4.79, 8.36], [-7.72, 5.71, 10.02], [-1.93, 9.51, 10.09], [-1.93, 7.62, 10.09], [-3.86, 8.56, 11.71], [-1.93, 6.66, 11.71], [-5.79, 4.76, 11.71], [-7.71, 5.7, 13.38], [-1.93, 9.51, 13.34], [-1.93, 7.61, 13.34], [-3.87, 8.56, 15.01], [-1.92, 6.6, 15.06], [-5.78, 4.81, 15.06], [-3.94, 5.72, 17.03], [-1.92, 9.4, 16.34], [-1.91, 7.72, 16.34], [0.01, 5.71, 6.57], [1.93, 3.69, 7.0], [-5.79, 7.73, 7.0], [0.0, 2.86, 8.44], [-5.79, 6.62, 8.36], [1.93, 4.79, 8.36], [0.0, 5.71, 10.02], [1.93, 3.8, 10.09], [-5.79, 7.62, 10.09], [0.0, 2.85, 11.71], [-5.79, 6.66, 11.71], [1.93, 4.76, 11.71], [-0.0, 5.71, 13.37], [1.94, 3.81, 13.32], [-5.78, 7.61, 13.33], [-0.01, 2.85, 14.91], [-5.78, 6.61, 15.06], [1.93, 4.81, 15.02], [3.82, 5.71, 16.88], [1.82, 3.71, 16.31], [-5.9, 7.74, 16.35], [-3.85, 5.71, 6.57], [-1.93, 3.69, 7.0], [-1.93, 2.02, 7.0], [-3.86, 2.86, 8.44], [1.93, 6.62, 8.36], [-1.93, 4.79, 8.36], [-3.86, 5.71, 10.02], [-1.93, 3.8, 10.09], [-1.93, 1.91, 10.09], [0.0, 8.56, 11.71], [1.93, 6.66, 11.71], [-1.93, 4.76, 11.71], [-3.85, 5.72, 13.39], [-1.94, 3.8, 13.3], [-1.94, 1.9, 13.3], [-3.83, 2.86, 14.94], [1.92, 6.61, 15.04], [-1.93, 4.8, 15.08], [-0.05, 5.71, 16.88], [-1.89, 3.64, 16.33], [-1.89, 2.01, 16.33], [-5.4, 4.38, 31.83], [-2.47, 6.58, 31.83], [-3.27, 2.95, 30.86], [-4.59, 8.01, 30.86], [-2.0, 8.34, 29.61], [-3.93, 5.48, 29.62], [-6.74, 5.33, 28.94], [-1.13, 5.64, 28.94], [-4.17, 3.55, 27.46], [-3.7, 7.42, 27.46], [-1.79, 1.74, 27.42], [1.64, 3.51, 27.43], [-6.96, 5.63, 26.08], [-0.92, 5.32, 26.08], [1.85, 5.48, 25.24], [-0.07, 2.62, 25.25], [-2.84, 2.47, 24.41], [-5.03, 8.49, 24.41], [-0.29, 0.66, 23.14], [0.16, 4.58, 23.09], [-5.63, 4.45, 23.12], [-2.19, 6.44, 22.97], [-3.04, 2.73, 21.45], [-4.64, 8.14, 21.43], [-1.88, 8.44, 20.83], [-3.99, 5.38, 21.1], [-6.34, 5.36, 19.68], [-1.84, 5.64, 19.44], [-0.7, 8.54, 18.17], [-4.9, 8.66, 18.2]], "relaxed_positions_A": [[-7.71, 5.71, 6.57], [-1.93, 9.4, 7.0], [-1.93, 7.73, 7.0], [-3.86, 8.56, 8.44], [-1.93, 6.62, 8.36], [-5.79, 4.79, 8.36], [-7.72, 5.71, 10.02], [-1.93, 9.51, 10.09], [-1.93, 7.62, 10.09], [-3.86, 8.56, 11.71], [-1.93, 6.66, 11.71], [-5.79, 4.76, 11.71], [-7.71, 5.7, 13.38], [-1.93, 9.51, 13.33], [-1.93, 7.62, 13.33], [-3.85, 8.56, 14.99], [-1.92, 6.6, 15.08], [-5.77, 4.83, 15.06], [-3.95, 5.72, 17.05], [-1.91, 9.41, 16.35], [-1.9, 7.73, 16.37], [0.01, 5.71, 6.57], [1.93, 3.69, 7.0], [-5.79, 7.73, 7.0], [0.0, 2.86, 8.44], [-5.79, 6.62, 8.36], [1.93, 4.79, 8.36], [0.0, 5.71, 10.02], [1.93, 3.8, 10.09], [-5.79, 7.62, 10.09], [0.0, 2.85, 11.71], [-5.79, 6.66, 11.71], [1.93, 4.76, 11.71], [-0.0, 5.71, 13.37], [1.94, 3.81, 13.32], [-5.77, 7.61, 13.32], [0.01, 2.85, 14.9], [-5.79, 6.62, 15.05], [1.94, 4.82, 14.99], [3.81, 5.73, 16.88], [1.88, 3.74, 16.3], [-5.84, 7.75, 16.35], [-3.85, 5.71, 6.57], [-1.93, 3.69, 7.0], [-1.93, 2.02, 7.0], [-3.86, 2.86, 8.44], [1.93, 6.62, 8.36], [-1.93, 4.79, 8.36], [-3.86, 5.71, 10.02], [-1.93, 3.8, 10.09], [-1.93, 1.91, 10.09], [0.0, 8.56, 11.71], [1.93, 6.66, 11.71], [-1.93, 4.76, 11.71], [-3.85, 5.71, 13.4], [-1.93, 3.78, 13.28], [-1.93, 1.9, 13.29], [-3.83, 2.86, 14.93], [1.92, 6.64, 15.0], [-1.92, 4.81, 15.12], [-0.03, 5.72, 16.87], [-1.88, 3.61, 16.32], [-1.9, 1.99, 16.36], [-5.4, 4.35, 31.98], [-2.48, 6.55, 31.97], [-3.28, 2.92, 31.0], [-4.6, 7.98, 31.01], [-2.0, 8.31, 29.75], [-3.94, 5.45, 29.76], [-6.74, 5.29, 29.09], [-1.13, 5.6, 29.08], [-4.17, 3.51, 27.61], [-3.7, 7.38, 27.61], [-1.8, 1.71, 27.57], [1.63, 3.48, 27.57], [-6.96, 5.6, 26.23], [-0.92, 5.29, 26.23], [1.85, 5.44, 25.39], [-0.08, 2.59, 25.39], [-2.84, 2.44, 24.56], [-5.03, 8.46, 24.56], [-0.29, 0.63, 23.29], [0.15, 4.55, 23.27], [-5.63, 4.43, 23.1], [-2.23, 6.43, 23.02], [-3.12, 2.75, 21.51], [-4.64, 8.12, 21.51], [-1.94, 8.38, 20.85], [-3.98, 5.42, 21.12], [-6.33, 5.34, 19.66], [-1.8, 5.55, 19.45], [-0.73, 8.5, 18.21], [-4.93, 8.66, 18.24]], "largest_force_eV_per_A": 0.037}, "notes_on_the_results": {"warnings": ["The joined cell has rearranged, moving an atom of Te in TaTe₄ by 1.8 Å, and another search could end elsewhere."]}, "run_times": ["structure search with the learned potential PET-MAD and D3 (93 atoms): 216 s on 16 vCPUs (AMD EPYC).", "r²SCAN+rVV10 relaxation of a slab in our DFT code, 3 runs (30 to 93 atoms): 55 to 85 s each on 16 vCPUs (AMD EPYC, Intel Xeon).", "r²SCAN+rVV10 single point of a slab in our DFT code, 3 runs (30 to 93 atoms): 30 to 119 s each on 16 vCPUs (AMD EPYC)."]}